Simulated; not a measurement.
{"formula": "Cr3Ni7", "space_group": "C2/m", "property": "altermagnetism and spin splitting", "method": {"name": "r²SCAN", "program": "dft", "known_error": "Its classing of a given order agreed with a second analysis for all 137 antiferromagnets in our tests, so it is as sure as the calculated order and structure."}, "notes": ["The remaining notes are on the crystal's structure and ground state.", "r²SCAN puts the magnetic metals Cr, Fe and Co too low in energy beside many of their compounds, so one that has been made can seem unstable, most of all where that element is among its competing phases.", "r²SCAN can give a metal moments that are too large, or that the real one lacks, and can choose the wrong order."], "structure": {"cell": {"a": 12.777, "b": 3.526, "c": 5.02, "beta": 100.74}, "sites": [["Cr", "2a", 0, 0, 0], ["Cr", "4i", 0.199, 0, 0.6038], ["Ni", "2c", 0, 0, 0.5], ["Ni", "4i", 0.1997, 0, 0.0986], ["Ni", "4i", 0.4012, 0, 0.1992], ["Ni", "4i", 0.4006, 0, 0.7003]], "relaxed_in": "r²SCAN", "starting_structure": "a calculated one from the Alexandria database"}, "values": {"is_altermagnet": false, "largest_spin_moment_within_a_sphere_μB": 2.54}, "ground_state": {"method": "r²SCAN", "program": "dft", "energy_above_hull_meV_per_atom": 33, "magnetic_order": "antiferromagnetic"}, "notes_on_the_results": {"notes": ["In the calculated order, spins are opposed in all of the Cr2–Cr2 pairs at 2.53 Å and in none of the Cr1–Cr2 pairs at 3.51 Å. An element's sites are numbered as they come in the structure. The real crystal's pattern can be another.", "It isn't an altermagnet, since a translation takes one spin's atoms to the other's, which makes the two spins' bands the same at every k-point. None of the orders that were searched is one."]}}